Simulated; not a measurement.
{"formula": "Mn2Co21B6", "space_group": "Fm-3m", "property": "surface energy and work function", "of": {"face": "(1 1 1)", "terminations": ["7 Co, with Co at 0.90 Å beneath it as cut", "Co, with Mn at 0.60 Å beneath it as cut"]}, "method": {"name": "r²SCAN on a slab", "program": "dft", "known_error": "In our r²SCAN tests on four faces of Fe and Ni, work functions were 0.25 to 1.0 eV too low, and Fe's mean surface energy matched measurement; other magnets' are untested."}, "notes": ["The slab was started in the crystal's magnetic order, and no other was tried at the face.", "The surface stress is rough: in our test on one face of a metal, it went from 0.8 to 1.9 N/m with the mesh and the thickness.", "The moments are sizes, for each element's outermost atoms, however deep those lie. Each is within a sphere whose radius is about 0.4 of its atom's shortest bond, so a change in that bond at the face changes the value by that alone.", "The cut breaks 44.7 Co–Co (2.53 to 2.58 Å), 17.0 Mn–Co (2.40 to 2.85 Å) and 12.8 Co–B (2.07 Å) bonds per nm², for the two new faces together.", "The slab's two sides differ, so its energy and stress are their means, and any pair of numbers is in the order of the terminations.", "The slab is bare and stoichiometric. A learned potential (PET-OMat) chose its cut and starting positions, from which r²SCAN relaxed it, with its middle held. A reconstruction may have been missed, and no other thickness was tried.", "The remaining notes are on the crystal's structure and ground state.", "r²SCAN puts the magnetic metals Cr, Fe and Co too low in energy beside many of their compounds, so one that has been made can seem unstable, most of all where that element is among its competing phases.", "r²SCAN can give a metal moments that are too large, or that the real one lacks, and can choose the wrong order."], "structure": {"cell": {"a": 10.414}, "sites": [["Mn", "8c", 0.25, 0.25, 0.25], ["Co", "4a", 0, 0, 0], ["Co", "32f", 0.3832, 0.3832, 0.3832], ["Co", "48h", 0, 0.1716, 0.1716], ["B", "24e", 0.2727, 0, 0]], "relaxed_in": "r²SCAN", "starting_structure": "a calculated one from the Materials Project", "slab": {"atoms": 58, "thickness_A": 12.0, "surface_cell": {"a": 7.36, "b": 7.36, "gamma": 120.0}}}, "values": {"mean_surface_energy_J_per_m2": 2.41, "work_function_eV": [4.85, 4.63], "mean_tensile_surface_stress_averaged_over_directions_N_per_m": 2.2, "outer_atoms_move_out_from_slab_middle_A": [{"Co": -0.09}, {"Co": -0.07}], "moment_within_spheres_of_topmost_atoms_μB": [{"Co": 1.86, "Mn": 3.6}, {"Co": 1.74, "Mn": 3.87}], "their_moment_within_spheres_in_the_crystal_μB": [{"Co": {"least": 1.64, "greatest": 2.13}, "Mn": 3.46}, {"Co": 1.25, "Mn": 3.46}]}, "ground_state": {"method": "r²SCAN", "program": "dft", "energy_above_hull_meV_per_atom": 44, "magnetic_order": "ferromagnetic"}, "notes_on_the_results": {"notes": ["Another cut of this face gives 2.36 J/m², as the mean of its two sides."]}, "run_times": {"this_property": ["The learned potential PET-OMat, first guess at the structure, which DFT may not use (29 atoms): 9 s on 4 vCPUs (AMD EPYC).", "The learned potential PET-OMat, screening and relaxations of candidate slabs, 3 runs (at most 96 atoms): from 31 s (1 face) to 68 s (3 faces) on 16 vCPUs, summing to 2.6 min.", "r²SCAN relaxation in a fixed cell, 5 runs (spin-polarised, cell with vacuum): from 75 s (58 atoms, 25 k-points, 6 steps) to 5.0 min (87 atoms, 20 k-points, 5 steps) on 16 vCPUs, summing to 14 min.", "r²SCAN single point, 5 runs (spin-polarised): from 7 s (58 atoms, 64 k-points, cell with vacuum) to 15 s (87 atoms, 48 k-points, cell with vacuum) on one H100 GPU, summing to 51 s.", "r²SCAN single point, 3 runs (58 atoms, 64 k-points, spin-polarised, cell with vacuum): 2.5 to 5.0 min each on 16 vCPUs (AMD EPYC), summing to 10 min.", "Together these used 7.2 vCPU-hours and 51 s of an H100.", "These runs were for 5 cuts of its faces together."]}}